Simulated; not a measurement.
{"formula": "MnPdAsO6", "space_group": "C2/c", "property": "band gap and magnetic moments under pressure", "method": {"name": "r²SCAN+U (U = 1.7 eV on Mn), from cells of slightly less and more volume with the shape and atoms relaxed, at 0 K", "program": "dft", "known_error": "In our tests of r²SCAN on nine mostly stiff crystals without moments, the gap's dE/d ln V was on average 1.0 eV from the measured one and its dE/dP 7 meV per GPa, though a soft crystal's error per GPa can be many times that, and those tests say nothing of a magnet's slopes."}, "notes": ["The remaining notes are on the crystal's structure and ground state.", "In our tests on oxides, the gap in r²SCAN with a U missed measured ones by 0.5 eV on average, and was about as often too wide as too narrow.", "r²SCAN+U can choose the wrong magnetic order, or give one to a crystal that really has none.", "With a U, an order of the d orbitals can distort a crystal far more than it really does."], "caution": "Some of these results are doubtful; see the notes after them.", "structure": {"cell": {"a": 4.851, "b": 8.623, "c": 8.713, "beta": 92.65}, "sites": [["Mn", "4a", 0, 0, 0], ["Pd", "4e", 0, 0.3437, 0.25], ["As", "4e", 0, 0.6777, 0.25], ["O", "8f", 0.1606, 0.4809, 0.871], ["O", "8f", 0.165, 0.1705, 0.8709], ["O", "8f", 0.2004, 0.179, 0.3646]], "relaxed_in": "r²SCAN+U (U = 1.7 eV on Mn)", "starting_structure": "a calculated one from the Alexandria database"}, "values": {"gap_slope_with_pressure_meV_per_GPa": 16.5, "gap_slope_with_log_volume_eV": -2.71, "least_direct_gap_slope_with_log_volume_eV": -3.1, "log_moment_slope_with_log_volume": 0.44, "hydrostatic_bulk_modulus_GPa": 165}, "ground_state": {"method": "r²SCAN+U", "program": "dft", "energy_above_hull_meV_per_atom": 46, "band_gap_eV": 0.35, "magnetic_order": "ferromagnetic"}, "notes_on_the_results": {"notes": ["With 1% less and more volume (steps of 0.01 in ln V), and the shape and atoms relaxed, in the same magnetic order, the pressure changes by +1.70 and −1.60 GPa, which is a bulk modulus of 165 GPa. Each 1% of volume changes a by 0.20%, b by 0.23% and c by 0.58%, and the angles too.", "The r²SCAN+U gap changes by +27 meV when squeezed and by −27 meV when stretched, so dE/d ln V is −2.71 eV and dE/dP is 16.5 meV per GPa.", "The least direct gap changes by +32 meV when squeezed and by −30 meV when stretched, so its dE/d ln V is −3.10 eV and its dE/dP is 18.8 meV per GPa.", "The integral of the spin density's size, which is 0.48 μB per atom, changes by −0.42% when squeezed and by +0.46% when stretched, so d ln m/d ln V is 0.44. The net moment doesn't change.", "In this method a strain lowers the structure's energy, so it is mechanically unstable, and these results are for it with its symmetry kept.", "The remaining notes are on the crystal's structure and ground state.", "The crystal's relaxation began in space group P-31c with 18 atoms in the primitive cell, and didn't keep that symmetry."]}, "run_times": {"this_property": ["r²SCAN+U relaxation in a fixed cell, 7 runs (18 atoms, 256 k-points, spin-polarised): from 26 s (1 step) to 82 s (7 steps) on 16 vCPUs (AMD EPYC), summing to 6.5 min.", "r²SCAN+U single point with band energies, 3 runs (18 atoms, 256 k-points, bands at 47 k-points, spin-polarised): 21 to 42 s each on 16 vCPUs (AMD EPYC), summing to 96 s.", "Together these used 2.2 vCPU-hours."]}}